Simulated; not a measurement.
{"formula": "AuSn", "space_group": "P6_3/mmc", "property": "dilute substitutional solute", "of": {"solute": "Pt"}, "method": {"name": "r²SCAN supercell, relaxed in a fixed cell and corrected for its strain", "program": "dft", "known_error": "In pure non-magnetic metals, plain r²SCAN missed 22 measured heats of solution by 0.13 eV on average and up to 0.5, 32 changes of volume by 0.6 Å³ and up to 3.8, with transition metals' the worst, and 18 bindings with a vacancy by 0.07 eV and up to 0.2, and all three heats at saturation were 0.3 to 0.7 eV too high; no compound was checked."}, "notes": ["One atom of Pt took the place of one of Au or Sn in a supercell of 48 atoms that repeats every 10.4 Å, and the atoms were relaxed in the fixed cell. Each of two unlike sites was calculated.", "No site between the atoms was calculated. Each relaxation kept its starting symmetry, so a lower form with less would have been missed. Zero-point motion and the entropy of vibrations are left out.", "The values leave out spin–orbit coupling."], "structure": {"cell": {"a": 4.355, "c": 5.602}, "sites": [["Au", "2a", 0, 0, 0], ["Sn", "2c", "1/3", "2/3", 0.25]], "relaxed_in": "r²SCAN", "starting_structure": "a measured one from the Crystallography Open Database"}, "values": {"replaces": "Au", "heat_of_solution_from_its_element_eV": -1.1, "chemical_potential_of_the_replaced_atom_for_that_heat_from_its_element_eV": -0.21, "heat_of_solution_at_saturation_eV": 0.06, "change_of_volume_Å3_per_solute_atom": -6.2}, "ground_state": {"method": "r²SCAN", "program": "dft", "energy_above_hull_meV_per_atom": 0, "magnetic_order": "none"}, "notes_on_the_results": {"notes": ["Its heat of solution on Au is −1.10 eV, counted from fcc Pt (space group Fm-3m), so dissolving it gives off heat. That is for the growth of the host that favours the solute most, with a chemical potential, counted from the element at 0 K, of −0.21 eV for Au, in equilibrium with solid Au₂Sn₃ from our own calculations. It would be 0.61 eV on Sn, in the growth that favours each. At saturation the heat on Au is 0.06 eV, with chemical potentials, counted from the elements at 0 K, of −0.95 eV for Pt and 0.00 eV for Au, in equilibrium with solid PtSn from the Materials Project. The higher that is, the less dissolves.", "Relaxing moves the nearest atoms: 2 Au by 0.02 Å outwards on average; 6 Sn by 0.10 Å inwards on average. By the cell's stress and the host's bulk modulus, each atom of Pt would shrink the crystal by 6.2 Å³, or 27% of a mean atom's volume. The Pt has next to no moment."]}, "run_times": {"this_property": ["Choice of a supercell: 3 s on 16 vCPUs (Intel Xeon).", "r²SCAN single point, 3 runs (4 atoms, 1,536 k-points): 12 to 15 s each on 4 vCPUs (AMD EPYC), summing to 41 s.", "r²SCAN single point, 4 runs (48 atoms): from 37 s to 3.2 min (both of those: 3×3×3 k-mesh, spin-polarised) on 16 vCPUs, summing to 6.8 min.", "r²SCAN relaxation in a fixed cell, 4 runs (48 atoms, 3×3×3 k-mesh): from 32 s to 69 s (both of those: 4 steps) on 16 vCPUs, summing to 3.5 min.", "Together these used 2.8 vCPU-hours.", "Its runs, timed or not, include those on the perfect crystal, but not any shared ones behind its elements' energies and its competing phases."]}}